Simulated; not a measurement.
{"formula": "KSi2P3", "space_group": "C2/c", "property": "point defect", "of": {"defect": "interstitial K"}, "method": {"name": "r²SCAN supercell at one k-point, searched from several starting structures in PBEsol, corrected for its size, and set against HSE06's band edges", "program": "VASP 6.6.1, with our DFT code for the band edges and the permittivity, and pydefect 0.10.1 for the correction", "known_error": "This sort of defect wasn't checked systematically, but donors' levels deeper than 0.1 eV were 0.4 eV from measured ones on average, and anion vacancies' 0.6 eV; formation energies were 0.5 eV off for Schottky and Frenkel pairs, nearly all in halides, and a like calculation of neutral oxygen vacancies was 0.8 eV off."}, "notes": ["Charges from +1 to −1 were calculated, in a supercell of 96 atoms whose images lie 10.2 Å apart. There, at one mean-value k-point, away from Γ, VASP relaxed seven defect structures with PBEsol, and then, with r²SCAN, the best at each charge that the defect held. A relaxation stops, often at its first step in the second functional, once it is predicted to gain under 4 meV more in the first or 8 meV in the second, and that gain is counted. One that runs out of steps may have up to 50 meV left. The size correction (after Kumagai and Oba) uses a static permittivity of 8.9 to 11.3 by axis.", "Only its likeliest places were calculated, so a lower one may have been missed. Only the nearest neighbours are listed, so longer bonds may be left out.", "The remaining notes are on the crystal's structure and ground state.", "The gap in r²SCAN is typically 20 to 30% too narrow, by our tests."], "caution": "Some of these results are doubtful; see the notes after them.", "values": {"host_band_gap_eV": 1.68, "stable_charges": [1, 0], "transition_levels": [{"charges": "+1/0", "above_valence_band_eV": 1.64, "below_conduction_band_eV": 0.04, "kind": "shallow donor"}], "formation_energy_with_fermi_level_at_valence_band_top_eV": {"+1": 0.52, "0": 2.16}, "formation_energy_with_fermi_level_in_mid_gap_eV": 1.36, "growth_for_these_energies": {"favours_the_defect": "most", "chemical_potentials_from_elements_at_0_K_eV": {"K": -0.98}, "in_equilibrium_with": ["elemental Si", "solid K₂SiP₂ from the Materials Project"]}, "opposite_growth": {"chemical_potentials_from_elements_at_0_K_eV": {"K": -1.82}, "in_equilibrium_with": ["solid SiP from the Materials Project", "solid SiP₂ from the Materials Project"], "adds_to_formation_energy_eV": 0.84}}, "structure": {"cell": {"a": 10.17, "b": 10.169, "c": 21.15, "beta": 96.91}, "sites": [["K", "8f", 0.0791, 0.1877, 0.0678], ["K", "8f", 0.1703, 0.4371, 0.432], ["Si", "4e", 0, 0.0605, 0.25], ["Si", "4e", 0, 0.5643, 0.25], ["Si", "8f", 0.0311, 0.1876, 0.874], ["Si", "8f", 0.2191, 0.4376, 0.6265], ["Si", "8f", 0.2481, 0.1876, 0.75], ["P", "8f", 0.0786, 0.3129, 0.5637], ["P", "8f", 0.1019, 0.4306, 0.185], ["P", "8f", 0.1155, 0.0554, 0.6838], ["P", "8f", 0.1345, 0.1942, 0.3151], ["P", "8f", 0.1487, 0.3197, 0.8162], ["P", "8f", 0.1719, 0.0624, 0.9364]], "relaxed_in": "r²SCAN", "starting_structure": "a measured one from the Crystallography Open Database"}, "ground_state": {"method": "r²SCAN", "program": "our DFT code", "energy_above_hull_meV_per_atom": 0, "magnetic_order": "none"}, "notes_on_the_results": {"notes": ["Aligned by the mean electrostatic potential, HSE06's valence-band top lies 0.31 eV below r²SCAN's, and its conduction-band bottom 0.13 eV above r²SCAN's, whose gap is 1.24 eV with the supercell's settings. Unless it is said below, a deep level stays put while those edges move, so its depth changes by that edge's shift.", "The level (+1/0) is shallow: no deeper state of its electron was found by a search that began in PBEsol, and a hydrogen-like model with a calculated band mass of 0.34 free-electron masses binds it by roughly 0.043 eV.", "At a charge of +1, it has 4 P at 2.90 to 3.26 Å, 1 Si at 3.08 Å and 3 K at 3.12 to 3.23 Å.", "From its element at 0 K, whatever else that would form, it costs 0.98 eV less.", "With the Fermi level at the valence-band top, the formation energy is 9.89 eV at a charge of −1. By these runs that charge is never stable, and in a larger cell the defect may not keep it."]}, "run_times": {"this_property": ["Our DFT code, r²SCAN single point (48 atoms, 15 k-points): 9 s on 16 vCPUs (AMD EPYC).", "Our DFT code, HSE06 single point with band energies (48 atoms, 9 k-points, bands at 1 k-point): 3.2 min on 32 vCPUs (Intel Xeon).", "Our DFT code, r²SCAN single point with band energies (48 atoms, 18 k-points, bands at 4 k-points): 28 s on 4 vCPUs (Intel Xeon 6975P-C).", "Our DFT code, r²SCAN DFPT Γ-point phonons, permittivity and Born charges with their ground state (48 atoms, 24 k-points, further k-points of its own for the field's response): 5.1 min on 16 vCPUs (AMD EPYC).", "pydefect, finite-size charge corrections, 7 runs: 2 to 3 s each on 4 vCPUs (AMD EPYC), summing to 16 s.", "Its runs, timed or not, include those on the perfect crystal, and any on an element, but not those behind its hull of competing phases."]}}